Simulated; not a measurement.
{"formula": "Sc3ZnIn", "space_group": "Cmcm", "property": "relaxed structure and formation energy", "method": {"name": "r²SCAN", "program": "dft", "known_error": "On alloys and other crystals with few anions or none in our tests, it missed measured formation enthalpies by 0.05 eV per atom and volumes by 1.5% on average. Its competing phases and elements may have used any of our builds. Put on one zero, their energies agreed within 0.13 meV per atom in nine of ten, but about one magnetic run in fifty ended in another state."}, "notes": ["A learned potential took the relaxation's first steps, and DFT finished it. No distortion of lower symmetry was looked for, except any that an order of spins or orbitals brings, so the crystal may be unstable against one.", "The hull is built from a list of measured and predicted phases of these elements, in the same method. Most of those were relaxed by a learned potential and then loosely by DFT, which in a few left the potential's cell as it was.", "In our tests the cohesive energies of 22 transition metals missed by 0.4 eV per atom on average, and a compound carries its elements' errors in proportion.", "The states at the Fermi level are averaged over about 0.1 eV.", "A label such as Sc1 counts that element's sites, in the structure's order.", "The formation energy is relative to hcp Sc (ferromagnetic in r²SCAN, unlike the real metal; the moments lower that metal by about 40 meV per Sc atom), hcp Zn and tetragonal In.", "Our list of phases has no other structure of this formula, so none was compared.", "r²SCAN can give a metal moments that are too large, or that the real one lacks, and can choose the wrong order."], "values": {"formation_energy_eV_per_atom": -0.374, "energy_above_hull_meV_per_atom": 75, "cohesive_energy_eV_per_atom": 3.56, "band_gap_eV": 0.0, "states_at_fermi_level_per_eV_per_atom": 0.52, "unenhanced_sommerfeld_coefficient_mJ_per_K2_per_mol_of_atoms": 1.23, "density_g_per_cm3": 4.87, "volume_Å3_per_atom": 21.47, "magnetic_order": "ferromagnetic", "kind_of_order_is_decided_in_this_method": true, "net_moment_μB_per_formula_unit": 1.97, "dimensions_of_bonding": 3, "is_polar": false, "nearest_neighbours_Å": {"Sc–Zn": 2.93, "Sc–In": 2.97}, "neighbours": {"Sc1": "2 Zn at 2.94 Å, 2 In at 2.98 Å and 9 Sc at 3.20 to 3.46 Å", "Sc2": "4 In at 3.01 Å, 4 Zn (2 at 3.04 and 2 at 3.05 Å) and 6 Sc (1 at 3.44, 1 at 3.45 and 4 at 3.46 Å)", "Sc3": "2 Zn at 2.93 Å, 2 In at 2.97 Å and 9 Sc at 3.21 to 3.46 Å", "Zn": "8 Sc at 2.93 to 3.05 Å and 4 In at 3.46 Å", "In": "8 Sc (2 at 2.97, 2 at 2.98 and 4 at 3.01 Å) and 4 Zn at 3.46 Å"}, "lowest_mixture_of_other_formulas": [{"formula": "Sc2In", "space_group": "P6_3/mmc", "share_of_atoms": 0.6, "formation_energy_eV_per_atom": -0.477, "structure_is_from": "the Materials Project"}, {"formula": "ScZn", "space_group": "Pm-3m", "share_of_atoms": 0.4, "formation_energy_eV_per_atom": -0.407, "structure_is_from": "the Materials Project"}], "energy_above_that_mixture_meV_per_atom": 75}, "structure": {"cell": {"a": 4.893, "b": 17.934, "c": 4.893}, "sites": [["Sc", "4c", 0, 0.0576, 0.25], ["Sc", "4c", 0, 0.2497, 0.25], ["Sc", "4c", 0, 0.4414, 0.25], ["Zn", "4c", 0, 0.6489, 0.25], ["In", "4c", 0, 0.8477, 0.25]], "relaxed_in": "r²SCAN", "before_relaxation": {"source": "a calculated one from the Alexandria database", "space_group": "Cmcm", "cell": {"a": 4.859, "b": 18.408, "c": 4.857}, "sites": [["Sc", "4c", 0, 0.057, 0.25], ["Sc", "4c", 0, 0.2499, 0.25], ["Sc", "4c", 0, 0.4424, 0.25], ["Zn", "4c", 0, 0.6519, 0.25], ["In", "4c", 0, 0.8461, 0.25]]}}, "run_times": {"relaxation_and_ground_state": ["The learned potential PET-MAD, first guess at the structure, which DFT may not use (10 atoms): 19 s on 4 vCPUs (AMD EPYC).", "r²SCAN single point, 8 runs: from 12 s (10 atoms, 48 k-points, spin-polarised) to 44 s (20 atoms, 24 k-points, spin-polarised) on 4 vCPUs, summing to 3.7 min.", "r²SCAN single point, 30 runs (spin-polarised): from 9 s (10 atoms, 240 k-points, light settings) to 71 s (20 atoms, 144 k-points, light settings) on 16 vCPUs, summing to 11 min.", "r²SCAN relaxation, 5 runs (spin-polarised): from 26 s (10 atoms, 160 k-points, 7 steps) to 1.9 min (20 atoms, 112 k-points, 6 steps) on 16 vCPUs (AMD EPYC), summing to 6.2 min.", "r²SCAN single point, 4 runs (10 atoms, 224 k-points, spin-polarised, light settings): 4.2 to 5.1 min each on 4 vCPUs, summing to 19 min.", "r²SCAN single point with band energies (10 atoms, 400 k-points, bands at 202 k-points, spin-polarised): 21 s on 16 vCPUs (AMD EPYC).", "Together these used 6.2 vCPU-hours."]}}